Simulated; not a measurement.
{"formula": "Mn3Si3O10", "space_group": "C2/c", "property": "effective masses", "method": {"name": "r²SCAN+U without spin–orbit coupling or phonons, as the bare bands' conductivity masses, averaged over each edge's carriers at 300 K", "program": "The DFT code and BoltzTraP2 26.3.1"}, "notes": ["A carrier's mass is the harmonic mean over directions.", "The distance to the next band is the least at one k-point, among the states within 0.1 eV of the edge.", "The moments are held in their order, which a real crystal may have lost at 300 K. Another order, even of nearly the same energy, can halve or double a heavy mass.", "Values are capped at 50 mₑ. A heavier mass is only rough, and the interpolation's noise can make it far too light.", "These masses can depend strongly on the U, and with the same U two codes differed by a quarter in one of our tests. Real carriers in such a crystal may hop as small polarons, which are left out.", "Coordinates of k are in the reciprocal axes of the conventional cell.", "The remaining notes are on the crystal's structure and ground state.", "In our tests on oxides of divalent Mn or Ni, the gap in r²SCAN with a U was mostly too narrow, by up to 1.8 eV.", "r²SCAN+U can choose the wrong magnetic order, or give one to a crystal that really has none."], "caution": "Some of these results are doubtful; see the notes after them.", "structure": {"cell": {"a": 15.333, "b": 4.897, "c": 10.041, "beta": 93.13}, "sites": [["Mn", "4c", 0.25, 0.25, 0], ["Mn", "8f", 0.1543, 0.2196, 0.2697], ["Si", "4e", 0, 0.8058, 0.25], ["Si", "8f", 0.1424, 0.3026, 0.585], ["O", "8f", 0.0499, 0.3934, 0.6458], ["O", "8f", 0.0734, 0.0175, 0.8325], ["O", "8f", 0.1572, 0.0236, 0.1038], ["O", "8f", 0.159, 0.4104, 0.4358], ["O", "8f", 0.2161, 0.484, 0.6752]], "relaxed_in": "r²SCAN+U (U = 1.7 eV on Mn)", "starting_structure": "a calculated one from the Materials Project"}, "values": {"electron_mass_mₑ": 10, "electron_masses_by_direction_mₑ": {"along c": 4.5, "along b": 25, "normal to the bc plane": 43}, "electron_density_of_states_mass_mₑ": 8.2, "effective_density_of_conduction_states_at_300_K_per_cm3": 5.9e+20, "conduction_bottom_at": "Γ", "distance_to_the_next_conduction_band_of_its_spin_eV": 0.01, "hole_mass_mₑ": 31, "hole_masses_by_direction_mₑ": {"along b": 11, "along a": "over 50", "normal to the ab plane": "over 50"}, "hole_density_of_states_mass_mₑ": 15, "effective_density_of_valence_states_at_300_K_per_cm3": 1.4e+21, "valence_top_at": "zone-boundary point k = (0, 0, 0.5)", "distance_to_the_next_valence_band_of_its_spin_eV": 0.31}, "ground_state": {"method": "r²SCAN+U", "program": "dft", "energy_above_hull_meV_per_atom": 71, "magnetic_order": "antiferromagnetic", "kind_of_order_is_decided_in_this_method": false}, "notes_on_the_results": {"notes": ["The valence band comes within 0.02 eV of its top at Γ too.", "Holes, whose edge lies at the zone-boundary point k = (0, 0, 0.5): 10.8 mₑ along b, 220 along a and 1700 normal to the ab plane, with a harmonic mean of 30.6. Their band comes within 0.02 eV of that edge at Γ, where the gap counts as direct. Their density-of-states mass, with all bands and valleys, is 14.8 mₑ. At the edge's own wavevector, the next band of its spin lies 0.39 eV lower. Among the states within 0.1 eV of the edge, that vertical distance falls to about 0.31 eV.", "The gap of these bands, 1.73 eV, is well under HSE06's, 3.10, but HSE06 can overstate the gaps of such compounds, so either may be the nearer.", "The remaining notes are on the crystal's structure and ground state.", "The magnetic order is undecided, since the lowest states are too close to rank with confidence.", "The gap depends on the order: in r²SCAN+U and on the same k-points, another state, with a net moment of 5.0 μB per formula unit, has a gap that is 0.06 eV narrower."], "on_the_method": {"known_error": "We have no test on magnets or on bands as narrow as its electrons' and holes', whose masses depend strongly on the functional and the U, and whose real carriers often hop as small polarons."}}, "run_times": {"this_property": ["r²SCAN+U single point with band energies, 5 runs (32 atoms, 108 k-points, spin-polarised): from 97 s (bands at 85 k-points) to 4.6 min (bands at 320 k-points) on 16 vCPUs (AMD EPYC), summing to 16 min.", "BoltzTraP2, band interpolation and Boltzmann transport (32 atoms, 8 bands, 419 irreducible k-points): 6 s on 4 vCPUs (Intel Xeon).", "Together these used 4.3 vCPU-hours."]}}